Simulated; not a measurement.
{"formula": "BaRh2Cu3", "space_group": "Cmcm", "property": "electric field gradients and quadrupole couplings", "method": {"name": "r²SCAN", "program": "dft", "known_error": "In our tests on 74 crystals, none a known magnet or with a U, 83 quadrupole couplings lay typically 10% from the measured ones, but small ones can be far off, and in four salts with nearly degenerate d orbitals Fe's Mössbauer splittings were mostly 1.6 to 3 times too large."}, "notes": ["The gradients are for atoms at rest. Vzz is the tensor's principal value of largest size. A coupling is the size of eQVzz/h, for the isotope's tabulated quadrupole moment Q (Stone, IAEA, INDC(NDS)-0833, 2021). A site's number counts its element's sites in the structure's order.", "The gradients are those of the magnetic state, whose order, uneven filling of the orbitals or slight distortion can give a site a gradient or an asymmetry that the structure's symmetry forbids. Where it makes a site's atoms differ, the largest is given. An NQR line leaves out the hyperfine field of that order, which would split it."], "caution": "Some of these results are doubtful; see the notes after them.", "structure": {"cell": {"a": 10.255, "b": 8.309, "c": 5.143}, "sites": [["Ba", "4c", 0, 0.1793, 0.25], ["Rh", "8e", 0.2937, 0, 0], ["Cu", "4c", 0, 0.5739, 0.25], ["Cu", "8g", 0.2028, 0.7635, 0.25]], "relaxed_in": "r²SCAN", "starting_structure": "a calculated one from the Alexandria database"}, "values": {"sites": {"Ba": {"Vzz_1e21_V_per_m2": -12.7, "asymmetry": 0.02, "isotope": "137Ba", "quadrupole_coupling_size_MHz": 72.7, "highest_NQR_line_MHz": 36.4}, "Rh": {"Vzz_1e21_V_per_m2": 4.74, "asymmetry": 0.48}, "Cu1": {"Vzz_1e21_V_per_m2": -4.86, "asymmetry": 0.77, "Vzz_axis": "along a", "isotope": "63Cu", "quadrupole_coupling_size_MHz": 25.9, "highest_NQR_line_MHz": 14.1}, "Cu2": {"Vzz_1e21_V_per_m2": 3.91, "asymmetry": 0.99, "isotope": "63Cu", "quadrupole_coupling_size_MHz": 20.8, "highest_NQR_line_MHz": 12.0}}}, "ground_state": {"method": "r²SCAN", "program": "dft", "energy_above_hull_meV_per_atom": 38, "magnetic_order": "antiferromagnetic"}, "notes_on_the_results": {"notes": ["By Löwdin's projections, Cu1's d orbitals hold 9.74 electrons, and dxy + dx²−y² − (dxz + dyz)/2 − dz² is +0.05, with z along the axis of Vzz; Cu2's d orbitals hold 9.72 electrons, and dxy + dx²−y² − (dxz + dyz)/2 − dz² is −0.07, with z along the axis of Vzz. These counts move charge from anions to cations, so they compare only between sites with like neighbours, and to about 0.03 electron. A positive imbalance makes Vzz more positive, but uneven p orbitals, which aren't counted, often outweigh it.", "At Ba and Rh, a coarser mesh of k-points may change the gradient by up to a quarter, or by 0.04 × 10²¹ V/m² where it is small.", "Where the asymmetry is near 1, Vzz's sign and axis say little.", "The remaining notes are on the crystal's structure and ground state.", "DFT often gives a metal weak moments that the real one lacks, so this one's may not be real.", "The ground state leaves out spin–orbit coupling, which is strong on Rh, and can change or remove the moments, and with them the order and any gap."]}, "run_times": {"this_property": ["r²SCAN single point with electric field gradients, 2 runs (12 atoms, spin-polarised): 89 s (384 k-points) and 3.6 min (900 k-points) on 16 vCPUs (AMD EPYC).", "r²SCAN single point (12 atoms, 448 k-points, spin-polarised): 2.1 min on 16 vCPUs (AMD EPYC).", "Together these used 1.9 vCPU-hours."]}}